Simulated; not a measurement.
{"formula": "ZrMoO5", "space_group": "C2/c", "property": "refractive index and optical absorption", "method": {"name": "r²SCAN by independent particles, moved to HSE06's gap, without excitons, local fields, phonons or spin–orbit coupling", "program": "dft", "known_error": "In our tests on 54 crystals with direct gaps over 1.2 eV, it missed the refractive index measured below the gap by 3% on average, while Abbe numbers were about a quarter too high, and absorption near the edge was often only half the measured."}, "notes": ["The onsets share the error of HSE06's gap. In our tests on 25 oxides of early transition metals to which it gave 2 to 4 eV, HSE06 missed the measured gap, mostly an edge of absorption, by 0.4 eV on average, and was usually too wide.", "The remaining notes are on the crystal's structure and ground state.", "The gap in r²SCAN is typically 20 to 30% too narrow, by our tests."], "values": {"refractive_index_at_long_wavelengths": 1.98, "electronic_permittivity": 3.92, "refractive_index_at_589_nm": 2.04, "refractive_index_at_589_nm_by_polarisation": {"along b": 1.97, "perpendicular to the bc plane": 2.01, "along c": 2.13}, "birefringence_at_long_wavelengths": 0.146, "birefringence_at_589_nm": 0.165, "abbe_number": 23, "onset_of_direct_absorption_at_1_per_μm_eV": 3.94, "onset_above_band_gap_eV": 0.36, "onset_of_direct_absorption_at_10_per_μm_eV": 4.58, "direct_absorption_at_589_nm_per_μm": 0, "efficiency_of_an_ideal_solar_cell_0.5_μm_thick_by_direct_absorption_percent": 0.2}, "structure": {"cell": {"a": 8.261, "b": 8.178, "c": 7.812, "beta": 119.01}, "sites": [["Zr", "4a", 0, 0, 0], ["Mo", "4e", 0, 0.385, 0.25], ["O", "4e", 0, 0.9515, 0.25], ["O", "8f", -0.0128, 0.2568, 0.062], ["O", "8f", 0.2016, 0.5059, 0.3435]], "relaxed_in": "r²SCAN", "starting_structure": "a calculated one from the Alexandria database"}, "ground_state": {"method": "r²SCAN", "program": "dft", "energy_above_hull_meV_per_atom": 88, "magnetic_order": "none"}, "notes_on_the_results": {"notes": ["Every transition is moved up by 1.10 eV, which makes the least direct gap 3.62 eV, as in HSE06. The band gap in HSE06 is 3.58 eV, and without phonons nothing is absorbed between the two.", "The transition across r²SCAN's least direct gap, at Γ, is weak: its Kane energy 2|p|²/m is 0.02 eV, as a mean over polarisations. The first transition at that point whose mean Kane energy is 1 eV or more lies 1.82 eV higher.", "Direct absorption that is under 1 per μm, but can still matter in a thick piece, begins at the least direct gap of 3.62 eV.", "Some polarisation reaches 1 per μm at 3.79 eV, and at 4.35 eV all of them do, a spread of 0.56 eV. The first polarisation lies nearly perpendicular to the ab plane and the last along b, 90° apart.", "Up to 11 eV, the mean ε₂, smoothed, has peaks of 2.4 at 5.0 eV, 6.7 at 6.3 eV, 4.5 at 8.0 eV and 4.1 at 10.5 eV."]}, "run_times": {"this_property": ["HSE06 single point with band energies (14 atoms, 45 k-points, bands at 3 k-points): 24 s on 16 vCPUs (AMD EPYC).", "r²SCAN single point with independent-particle optics, 2 runs (14 atoms, 75 k-points): 19 s (1 k-point for the optics, 44 empty bands) and 11 min (68 empty bands) on 4 vCPUs (AMD EPYC).", "Together these used 50 vCPU-minutes."]}}